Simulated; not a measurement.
{"formula": "In4As3P", "space_group": "P-43m", "property": "pair of antisites", "of": {"defect": "As and In on each other's sites", "charge": 0}, "method": {"name": "r²SCAN+rVV10 supercell, relaxed in a fixed cell", "program": "dft", "known_error": "It wasn't checked against measurement; in seven tests a larger cell changed it by up to 0.34 eV, and may change it by more where the two atoms aren't neighbours or leave their sites."}, "notes": ["Two nearby atoms of unlike elements, from among As and In, were exchanged in a supercell of 64 atoms that repeats every 12.1 Å, and all atoms were relaxed in the fixed cell.", "This functional tends to spread electrons that may really be localised, with a distortion and a deep level, and no starting structure was made to localise one.", "Only the neutral defect was calculated, though in a crystal with a gap a charged one may cost less."], "caution": "The crystal's structure or ground state is in some doubt; see the notes after the results.", "values": {"energy_to_exchange_two_nearby_atoms_eV": 3.01}, "structure": {"cell": {"a": 6.032}, "sites": [["In", "4e", 0.246, 0.246, 0.246], ["As", "3c", 0, 0.5, 0.5], ["P", "1a", 0, 0, 0]], "relaxed_in": "r²SCAN+rVV10", "starting_structure": "an ordered model of a disordered alloy, made by putting other elements into a structure from the Materials Project or the Crystallography Open Database and relaxing it with the learned potential PET-OMat"}, "ground_state": {"method": "r²SCAN+rVV10", "program": "dft", "energy_above_hull_meV_per_atom": 3, "magnetic_order": "none"}, "notes_on_the_results": {"notes": ["The pair is As–In (2.63 Å), whose exchange takes 3.01 eV.", "The mean distance to the atoms that were nearest to each site goes from 2.63 to 2.68 Å with In on As's site (1 As and 3 In) and from 2.61 to 2.51 Å with As on In's site (1 In, 2 As and 1 P, which end at 2.40 to 2.64 Å).", "The crystal's gap in r²SCAN+rVV10 is 0.35 eV, and the swap leaves 4.0 electrons in the conduction band or near it. Electrons or holes crowd the band of so small a cell, and an estimate of that, 0.11 eV, has been taken off the energy. Even so, the swap's energy can lie 0.5 eV from a lone one's.", "A learned potential (PET-OMat) gave DFT its first guess, and found no other low minimum by pushing the atoms around this pair, leaving aside any in which it goes back.", "The remaining notes are on the crystal's structure and ground state.", "In r²SCAN+rVV10, a gap as narrow as this crystal's is often half the real one, or less."]}, "run_times": {"this_property": ["The learned potential PET-OMat, relaxations of a supercell with an antisite pair (64 atoms, 1 defect position): 23 s on 16 vCPUs (AMD EPYC).", "r²SCAN+rVV10 relaxation in a fixed cell, 2 runs (64 atoms, 2×2×2 k-mesh): 52 s (4 steps) and 57 s (6 steps) on 16 vCPUs (AMD EPYC).", "r²SCAN+rVV10 single point, 3 runs (64 atoms): from 69 s (2×2×2 k-mesh, spin-polarised) to 92 s (3×3×3 k-mesh) on 16 vCPUs (AMD EPYC), summing to 3.9 min.", "r²SCAN+rVV10 single point, 2 runs (8 atoms): 8 s (4×4×4 k-mesh) and 10 s (6×6×6 k-mesh) on 4 vCPUs (AMD EPYC).", "Together these used 99 vCPU-minutes.", "Its runs, timed or not, include those on the perfect crystal."]}}